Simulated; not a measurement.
{"series": "Co in place of Si at the grain boundaries of TiSi2 (C54)", "what_changes": "the boundary", "about": "These values are gathered from the members' own records, and the series may have further members that aren't given here. A pair of members is compared in the methods that have both. The methods disagree on it if two put it in opposite orders, each by more than any stated margin, and it's otherwise too close to tell if one is within that margin. Signs are counted likewise. A percentage is null where the mean size is within the margin. Agreement between methods doesn't show that they're right.", "quantities": [{"quantity": "segregation energy, in eV: the guest's lowest form at the boundary less its lowest in the bulk, so negative where it's bound", "methods_and_checks": ["r²SCAN relaxations, from a learned potential's search, with the other methods as single points on those structures, scaled to their own lattices. They're at 0 K, with one guest in a small periodic cell. A guest is kept to its named sort of site, in the bulk too, though it may prefer another. In our tests on 6 cases in conducting compounds, twice the area moved the lowest segregation energy by 0.03 eV on average (3% of the mean size, and at most 0.05 eV), and the change in the work of separation by 0.02 eV on average (2% of the mean size, and at most 0.03 eV). Harder searches on other potentials found a form over 0.05 eV lower, in the bulk or at the boundary, in 1 of 20 random cases, and on the faces in 1 of 20. The wider cells were of NiAl, RuAl and TiN, the searches were in those, ZrN and TaN, and neither had a silicide or an antisite. Too few measurements could be compared to pass or fail our segregation energies in conducting compounds. Against the only one, a loosely measured free energy in NiAl, r²SCAN bound the guest too strongly, by 438% of the measured size."], "members": [{"member": "(011) twin boundary", "r²SCAN": -0.53, "PBEsol": -0.62, "RPBE": -0.55}, {"member": "(101) twin boundary", "r²SCAN": -1.03, "PBEsol": -1.02, "RPBE": -0.93}, {"member": "(131) twin boundary", "r²SCAN": -1.22, "PBEsol": -1.48, "RPBE": -1.29}, {"member": "(113) twin boundary", "r²SCAN": -2.51, "PBEsol": -2.61, "RPBE": -2.41}], "agreement": {"margin": 0.05, "PBEsol against r²SCAN": {"on_each_member's_sign": {"agree": 4, "disagree": 0}, "on_each_pair's_order": {"agree": 6, "disagree": 0}, "mean_difference": -0.11, "mean_absolute_difference_as_percent_of_the_mean_size": 8.7, "mean_absolute_difference_in_changes_between_members_as_percent_of_their_mean_size": 13.4}, "RPBE against r²SCAN": {"on_each_member's_sign": {"agree": 4, "disagree": 0}, "on_each_pair's_order": {"agree": 6, "disagree": 0}, "mean_difference": 0.0275, "mean_absolute_difference_as_percent_of_the_mean_size": 5.5, "mean_absolute_difference_in_changes_between_members_as_percent_of_their_mean_size": 10.3}}}, {"quantity": "change in the ideal work of separation, in eV for each guest, when the boundary is parted into two free faces, with the guest in its lowest form on or just under either face", "methods_and_checks": ["r²SCAN relaxations, from a learned potential's search, with the other methods as single points on those structures, scaled to their own lattices. They're at 0 K, with one guest in a small periodic cell. A guest is kept to its named sort of site, in the bulk too, though it may prefer another. In our tests on 6 cases in conducting compounds, twice the area moved the lowest segregation energy by 0.03 eV on average (3% of the mean size, and at most 0.05 eV), and the change in the work of separation by 0.02 eV on average (2% of the mean size, and at most 0.03 eV). Harder searches on other potentials found a form over 0.05 eV lower, in the bulk or at the boundary, in 1 of 20 random cases, and on the faces in 1 of 20. The wider cells were of NiAl, RuAl and TiN, the searches were in those, ZrN and TaN, and neither had a silicide or an antisite. Too few measurements could be compared to pass or fail our changes to cohesion in conducting compounds. r²SCAN had the right sign for 0 of 2 guests that mechanical tests find to strengthen NiAl's boundaries, or for 2 of 2 with the guest left where the cut finds it. No other compound was checked."], "members": [{"member": "(011) twin boundary", "note": "A form that counts on the faces moves three or more of the host's atoms by over 0.6 Å in this narrow cell, so its energy may depend on the coverage. Relaxed again without the guest, the host of the form that the cut leaves ends in another form, 0.19 eV below the clean parted cell in r²SCAN. The guest's energies there count from that host. If it takes that form only once the guest has gone, they're too high by as much.", "r²SCAN": -1.11, "PBEsol": -1.29, "RPBE": -1.04}, {"member": "(101) twin boundary", "note": "The host's moves on the faces count from a stored cell, which moves by up to 0.6 Å with no guest. In r²SCAN, on the faces, the cell without the guest is magnetic, which may be an artefact.", "r²SCAN": -0.48, "PBEsol": -0.65, "RPBE": -0.6}, {"member": "(131) twin boundary", "r²SCAN": 0.3}, {"member": "(113) twin boundary", "note": "A form on the faces that relaxed about 0.2 eV lower isn't counted, since in it the guest and another defect lie apart. A form that counts on the faces moves three or more of the host's atoms by over 0.6 Å in this narrow cell, so its energy may depend on the coverage. So its faces are metastable, and the value of a guest that disturbs them is unsure by up to about 0.5 eV. ", "r²SCAN": 0.65, "RPBE": 0.68}]}]}